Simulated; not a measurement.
{"formula": "SrLaMgRuO6", "space_group": "Pc", "property": "relaxed structure and formation energy", "method": {"name": "r²SCAN", "program": "dft", "known_error": "On oxides and halides in our tests, it missed measured formation enthalpies by 0.07 eV per atom and volumes by 1% on average. Its competing phases and elements may have used any of our builds. Put on one zero, their energies agreed within 0.13 meV per atom in nine of ten, but about one magnetic run in fifty ended in another state."}, "notes": ["A learned potential took the relaxation's first steps, and DFT finished it. No distortion of lower symmetry was looked for, except any that an order of spins or orbitals brings, so the crystal may be unstable against one.", "The hull is built from a list of measured and predicted phases of these elements, in the same method. Most of those were relaxed by a learned potential and then loosely by DFT, which in a few left the potential's cell as it was.", "In our tests the cohesive energies of 22 transition metals missed by 0.4 eV per atom on average, and a compound carries its elements' errors in proportion.", "A label such as O1 counts that element's sites, in the structure's order.", "Our list of phases has no other structure of this formula, so none was compared.", "The relaxed crystal is itself among the listed phases, one from the Materials Project.", "Its gap is called direct or indirect in the zone of the magnetic cell, which is twice as large as the crystal's primitive cell and folds its bands.", "The calculation leaves out spin–orbit coupling, which is strong on Ru, and can change or remove the moments, and with them the order and any gap.", "r²SCAN can choose the wrong magnetic order, or give one to a crystal that really has none."], "caution": "Some of these results are doubtful; see the notes after them.", "structure": {"cell": {"a": 5.578, "b": 5.581, "c": 9.638, "beta": 125.26}, "sites": [["Sr", "2a", 0, 0.2258, 0], ["La", "2a", 0.4902, 0.2804, 0.5006], ["Mg", "2a", 0.7459, 0.2472, 0.2502], ["Ru", "2a", 0.2462, 0.2494, 0.75], ["O", "2a", 0.0103, 0.4689, 0.7818], ["O", "2a", 0.0745, 0.0278, 0.2865], ["O", "2a", 0.4304, 0.4816, 0.2159], ["O", "2a", 0.485, 0.0398, 0.713], ["O", "2a", 0.5471, 0.2641, 0.9928], ["O", "2a", 0.9294, 0.2413, 0.5064]], "relaxed_in": "r²SCAN", "before_relaxation": {"source": "a calculated one from the Materials Project", "space_group": "Pc", "cell": {"a": 5.641, "b": 5.651, "c": 9.724, "beta": 125.17}, "sites": [["Sr", "2a", 0, 0.2263, 0], ["La", "2a", 0.4851, 0.2824, 0.4995], ["Mg", "2a", 0.745, 0.2472, 0.2497], ["Ru", "2a", 0.2459, 0.2488, 0.7495], ["O", "2a", 0.019, 0.4734, 0.7872], ["O", "2a", 0.0787, 0.0288, 0.2911], ["O", "2a", 0.4275, 0.4842, 0.2089], ["O", "2a", 0.4785, 0.0381, 0.7067], ["O", "2a", 0.5536, 0.2674, 0.9921], ["O", "2a", 0.9174, 0.2397, 0.5058]]}}, "values": {"formation_energy_eV_per_atom": -2.69, "energy_above_hull_meV_per_atom": 0, "cohesive_energy_eV_per_atom": 5.77, "band_gap_eV": 1.47, "gap_is_direct": true, "least_direct_gap_eV": 1.47, "density_g_per_cm3": 6.07, "volume_Å3_per_atom": 12.25, "magnetic_order": "antiferromagnetic", "kind_of_order_is_decided_in_this_method": true, "net_moment_μB_per_formula_unit": 0.0, "dimensions_of_bonding": 3, "is_polar": true, "nearest_neighbours_Å": {"Ru–O": 1.94, "Mg–O": 2.05, "La–O": 2.43, "Sr–O": 2.5}, "neighbours": {"Sr": "9 O at 2.50 to 3.00 Å [2 more O at 3.10 to 3.18 Å]", "La": "9 O at 2.43 to 3.06 Å [1 more O at 3.17 Å]", "Mg": "6 O (2 at 2.05 and 4 at 2.06 Å) [MgO₆ octahedron]", "Ru": "6 O (1 at 1.94, 3 at 1.95 and 2 at 1.96 Å) [RuO₆ octahedron]", "O1 and O3": "1 Ru at 1.95 Å, 1 Mg at 2.06 Å, 1 Sr at 2.52 to 2.53 Å and 2 La at 2.64 to 2.80 Å", "O2 and O4": "1 Ru at 1.95 to 1.96 Å, 1 Mg at 2.05 to 2.06 Å, 1 La at 2.46 to 2.47 Å and 2 Sr at 2.70 to 2.79 Å", "O5": "1 Ru at 1.94 Å, 1 Mg at 2.05 Å, 1 Sr at 2.50 Å and 2 La at 2.57 and 3.06 Å", "O6": "1 Ru at 1.96 Å, 1 Mg at 2.06 Å, 1 La at 2.43 Å and 2 Sr at 2.64 and 3.00 Å"}, "shortest_distances_of_other_pairs_Å": {"La–Ru": 3.28, "La–Mg": 3.29, "Sr–Mg": 3.29, "Sr–Ru": 3.3, "Sr–La": 3.88, "Mg–Ru": 3.93}, "lowest_mixture_of_other_formulas": [{"formula": "La3Mg2RuO9", "space_group": "P2_1/c", "share_of_atoms": 0.5, "formation_energy_eV_per_atom": -2.994, "structure_is_by_analogy": true}, {"formula": "Sr3MgRu2O9", "space_group": "P2_1/c", "share_of_atoms": 0.5, "formation_energy_eV_per_atom": -2.343, "structure_is_by_analogy": true}], "energy_above_that_mixture_meV_per_atom": -21}, "notes_on_the_results": {"notes": ["Through its 9 O, Sr shares faces with 1 Mg and 1 Ru, edges with 6 La, 3 Mg and 3 Ru, and corners with 6 Sr. Through its 9 O, La shares faces with 1 Mg and 1 Ru, edges with 6 Sr, 3 Mg and 3 Ru, and corners with 6 La. Through its 6 O, Mg shares faces with 1 Sr and 1 La, edges with 3 Sr and 3 La, and corners with 6 Ru. Through its 6 O, Ru shares faces with 1 Sr and 1 La, edges with 3 Sr and 3 La, and corners with 6 Mg.", "The formation energy is relative to fcc Sr (ferromagnetic in r²SCAN, unlike the real metal; the moments lower that metal by about 8 meV per Sr atom), double hcp La, hcp Mg, hcp Ru and O₂ molecules.", "Without a U, the gap in r²SCAN of a compound with moments on an open d shell can be several times too narrow."]}, "run_times": {"relaxation_and_ground_state": ["The learned potential PET-MAD, first guess at the structure, which DFT may not use (20 atoms): 20 s on 4 vCPUs (Intel Xeon).", "r²SCAN single point, 5 runs: from 17 s (20 atoms, 36 k-points, spin-polarised) to 3.9 min (40 atoms, 96 k-points, spin-polarised) on 4 vCPUs, summing to 8.1 min.", "r²SCAN single point, 16 runs (spin-polarised, light settings): from 11 s (20 atoms, 72 k-points) to 32 s (40 atoms, 48 k-points) on 16 vCPUs (AMD EPYC), summing to 5.8 min.", "r²SCAN single point (40 atoms, 96 k-points, spin-polarised): 6 s on one H100 GPU.", "r²SCAN relaxation (20 atoms, 72 k-points, spin-polarised, 6 steps): 57 s on 4 vCPUs (AMD EPYC 9R45).", "r²SCAN single point with band energies (40 atoms, 96 k-points, bands at 68 k-points, spin-polarised): 5.8 min on 16 vCPUs (Intel Xeon).", "r²SCAN single point with band energies (40 atoms, 96 k-points, bands at 52 k-points, spin-polarised): 7 s on one H100 GPU.", "r²SCAN single point with band energies (40 atoms, 96 k-points, bands at 10 k-points, spin-polarised): 8.9 min on 4 vCPUs (Intel Xeon).", "Together these used 4.3 vCPU-hours and 13 s of an H100."]}}